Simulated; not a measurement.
{"formula": "La2Pd2O5", "space_group": "P4_2/m", "property": "point defect", "of": {"defect": "La on Pd's site"}, "method": {"name": "r²SCAN supercell at one k-point, searched from several starting structures in PBEsol, corrected for its size, and set against HSE06's band edges", "program": "VASP 6.6.1, with our DFT code for the band edges and the permittivity, and pydefect 0.10.1 for the correction", "known_error": "This sort of defect wasn't checked systematically, but donors' levels deeper than 0.1 eV were 0.4 eV from measured ones on average, and anion vacancies' 0.6 eV; formation energies were 0.5 eV off for Schottky and Frenkel pairs, nearly all in halides, and a like calculation of neutral oxygen vacancies was 0.8 eV off."}, "notes": ["Charges from +2 to −1 were calculated, in a supercell of 72 atoms whose images lie 11.0 Å apart. There, at one mean-value k-point, away from Γ, VASP relaxed 14 defect structures with PBEsol, and then, with r²SCAN, the best at each charge that the defect held. A relaxation stops, often at its first step in the second functional, once it is predicted to gain under 4 meV more in the first or 8 meV in the second, and that gain is counted. One that runs out of steps may have up to 50 meV left. The size correction (after Kumagai and Oba) uses a static permittivity of 17.4 to 18.0 by axis.", "O₂ is taken as no richer than at 1000 K and 1 bar, and all else is at 0 K.", "Only the nearest neighbours are listed, so longer bonds may be left out. In such a compound of Pd, HSE06's gap may be too wide as well as too narrow, and the levels' depths err with it. The edges' error also passes into the formation energies of charged states, and of those with a shallow or localised carrier.", "The remaining notes are on the crystal's structure and ground state.", "In our tests on compounds of Rh, Ir, Pd, Pt or Au with oxygen or a halogen, the gap in r²SCAN was typically 30 to 50% narrower than HSE06's, which may itself be too wide."], "caution": "Some of these results are doubtful; see the notes after them.", "structure": {"cell": {"a": 6.711, "c": 5.625}, "sites": [["La", "4j", 0.1078, 0.2632, 0], ["Pd", "4j", 0.4052, 0.6898, 0], ["O", "2e", 0, 0, 0.25], ["O", "8k", 0.2018, 0.5944, 0.2423]], "relaxed_in": "r²SCAN", "starting_structure": "a measured one from the Crystallography Open Database"}, "values": {"host_band_gap_eV": 2.87, "stable_charges": [1, 0], "further_charges_may_be_stable": true, "transition_levels": [{"charges": "+1/0", "above_valence_band_eV": 2.08, "below_conduction_band_eV": 0.79}], "formation_energy_with_fermi_level_at_valence_band_top_eV": {"+1": 0.73, "0": 2.82}, "formation_energy_with_fermi_level_in_mid_gap_eV": 2.17, "growth_for_these_energies": {"favours_the_defect": "most", "chemical_potentials_from_elements_at_0_K_eV": {"La": -6.81, "Pd": 0.0}, "in_equilibrium_with": ["elemental Pd", "solid La₂O₃ from the Materials Project"]}, "opposite_growth": {"chemical_potentials_from_elements_at_0_K_eV": {"La": -7.98, "Pd": -0.07}, "in_equilibrium_with": ["O₂ gas at 1000 K and 1 bar", "solid PdO from the Materials Project"], "adds_to_formation_energy_eV": 1.1}, "unpaired_electrons": {"+1": 0, "0": 1}, "capture_of_a_carrier": {"charge_before": 0, "captures": "hole", "zero_phonon_line_eV": 2.08, "relaxation_energy_eV": 1.17, "mean_phonon_energy_meV": null, "huang_rhys_factor": null, "classical_barrier_to_nonradiative_capture_eV": null, "emission_peak_if_radiative_eV": 0.92, "emission_width_at_300_K_eV": 0.59}}, "ground_state": {"method": "r²SCAN", "program": "our DFT code", "energy_above_hull_meV_per_atom": 0, "magnetic_order": "none"}, "notes_on_the_results": {"notes": ["Aligned by the mean electrostatic potential, HSE06's valence-band top lies 0.78 eV below r²SCAN's, and its conduction-band bottom 0.64 eV above r²SCAN's, whose gap is 1.45 eV with the supercell's settings. Unless it is said below, a deep level stays put while those edges move, so its depth changes by that edge's shift.", "It isn't clear whether one of its orbitals shifts with a band edge from r²SCAN to HSE06, which leaves its acceptor level (between 2.06 and 2.87 eV above the valence-band top) unsettled.", "At a charge of +1, it has 4 O at 2.24 to 2.34 Å, where Pd had 4 O at 2.03 to 2.06 Å, and lies 0.8 Å off the site. At a charge of 0, with one unpaired electron and 59% of the atoms' spin on one Pd, it has 8 O at 2.47 to 2.66 Å, where Pd had 4 O at 2.03 to 2.06 Å, and lies 1.3 Å off the site, and one Pd atom has moved 1.8 Å away from the defect's site.", "At a charge of 0 the defect can capture a hole from the valence-band top, which frees 2.08 eV. The atoms then rearrange, by 31.8 amu^½ Å in mass-weighted distance, and give 1.17 eV to phonons, so the emission peaks at 0.92 eV. Of that relaxation, 0.04 eV is the correction for the cell's size, mostly for the ions' polarisation beyond it. The motion and its forces are only those within the cell. An atom moves by 1.5 Å or more, so that distance is too long if a like site lies nearer. By the forces that set off that motion, the phonons' mean energy is 20 meV, and so the Huang–Rhys factor is 57. That makes the band 0.36 eV wide at half its height in the cold, and 0.59 eV at 300 K. The two states' parabolas cross 0.18 eV up, which is the classical barrier to capture without light. Any error in HSE06's gap passes into these energies. One pair of parabolas doesn't describe so long a move, so the phonons' energy, the Huang–Rhys factor and the barrier can't be trusted. The hole is taken from its band's edge, though by this method it first traps itself in this crystal, by 0.23 eV, which would lower the zero-phonon line by as much. In our tests in GaN, this method's emission peaks were 0.15 to 0.9 eV too low.", "Where La has a partly filled d or f shell, its levels are less sure, since r²SCAN misplaces such a shell. At a charge of −1 the extra electrons spread widely from each of the search's usual starting structures that settled in PBEsol, whose conduction band lies too low. So four distorted starting structures were relaxed again at a k-point where that band lies 0.09 eV higher. None gave a settled structure with those electrons localised in the gap. A DX centre isn't ruled out.", "These numbers aren't settled, and are only for information. With the Fermi level at the valence-band top, the formation energy came out at 6.14 eV at a charge of −1."]}, "run_times": {"this_property": ["Our DFT code, r²SCAN single point (18 atoms, 36 k-points): 9 s on 4 vCPUs (AMD EPYC).", "Our DFT code, HSE06 single point with band energies (18 atoms, 54 k-points, bands at 2 k-points): 1.9 min on 16 vCPUs (AMD EPYC).", "Our DFT code, r²SCAN single point with band energies (18 atoms, 90 k-points, bands at 4 k-points): 11 s on 4 vCPUs (AMD EPYC).", "Our DFT code, r²SCAN DFPT Γ-point phonons, permittivity and Born charges with their ground state (18 atoms, 54 k-points, further k-points of its own for the field's response): 55 s on 16 vCPUs (AMD EPYC).", "pydefect, finite-size charge corrections, 18 runs: 2 to 4 s each on 4 vCPUs, summing to 45 s.", "Its runs, timed or not, include those on the perfect crystal, and any on an element, but not those behind its hull of competing phases."]}}